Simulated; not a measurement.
{"formula": "CaMgSnF6", "space_group": "P312", "property": "Bader charges", "method": {"name": "r²SCAN, with Bader's analysis of the density", "program": "our DFT code", "known_error": "In our tests on over 100 crystals, our DFT code's and VASP's mean charges of an element differed by 0.01 e in the median, and by about 0.3 e at most, in perchlorates, where our DFT code's match a calculation with all the electrons."}, "notes": ["A Bader charge is not an oxidation state: in a salt it's usually smaller, and in an alloy it also counts how the atoms share the space.", "Our own script averages the atoms' charges, and gives any maximum of the density on a bond between two like atoms of a non-metal or metalloid to those atoms.", "The values leave out spin–orbit coupling.", "The remaining notes are on the crystal's structure and ground state.", "The gap of a halide in r²SCAN is typically 25 to 35% too narrow, by our tests."], "structure": {"cell": {"a": 5.619, "c": 4.94}, "sites": [["Ca", "1a", 0, 0, 0], ["Mg", "1c", "1/3", "2/3", 0], ["Sn", "1f", "2/3", "1/3", 0.5], ["F", "6l", 0.0376, 0.3654, 0.2215]], "relaxed_in": "r²SCAN", "starting_structure": "a calculated one from the Alexandria database"}, "values": {"mean_charges_e": {"Ca": 1.67, "Mg": 1.79, "Sn": 1.69, "F": -0.86}, "mean_basin_volumes_Å3": {"Ca": 11.8, "Mg": 4.5, "Sn": 20.6, "F": 16.3}}, "ground_state": {"method": "r²SCAN", "program": "our DFT code", "energy_above_hull_meV_per_atom": 123, "magnetic_order": "none"}, "run_times": {"this_property": ["Our DFT code, r²SCAN single point with Bader charges (9 atoms, 324 k-points): 12 s on 4 vCPUs (AMD EPYC)."]}}